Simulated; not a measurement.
{"formula": "Mo9Se11", "space_group": "P6_3/m", "property": "dilute substitutional solute", "of": {"solute": "Ni"}, "method": {"name": "r²SCAN supercell, relaxed in a fixed cell and corrected for its strain", "program": "dft", "known_error": "In pure non-magnetic metals, plain r²SCAN missed 22 measured heats of solution by 0.13 eV on average and up to 0.5, 32 changes of volume by 0.6 Å³ and up to 3.8, with transition metals' the worst, and 18 bindings with a vacancy by 0.07 eV and up to 0.2, and all three heats at saturation were 0.3 to 0.7 eV too high; no compound was checked."}, "notes": ["One atom of Ni took the place of one of Mo or Se in a supercell of 80 atoms that repeats every 9.6 Å, and the atoms were relaxed in the fixed cell. Each of five unlike sites was calculated.", "An element's sites are numbered in the order in which the structure lists them."], "structure": {"cell": {"a": 9.559, "c": 12.192}, "sites": [["Mo", "6h", 0.1789, 0.5007, 0.25], ["Mo", "12i", 0.1646, 0.6467, 0.0615], ["Se", "4f", "1/3", "2/3", 0.6031], ["Se", "6h", 0.0099, 0.6414, 0.25], ["Se", "12i", 0.0389, 0.3368, 0.0783]], "relaxed_in": "r²SCAN", "starting_structure": "a measured one from the Crystallography Open Database"}, "values": {"replaces": "Mo", "site": ["Mo", "6h", 0.1789, 0.5007, 0.25], "heat_of_solution_from_its_element_eV": 0.29, "chemical_potential_of_the_replaced_atom_for_that_heat_from_its_element_eV": 0.0, "heat_of_solution_at_saturation_eV": 0.37, "change_of_volume_Å3_per_solute_atom": -1.5}, "ground_state": {"method": "r²SCAN", "program": "dft", "energy_above_hull_meV_per_atom": 52, "magnetic_order": "none"}, "notes_on_the_results": {"notes": ["Its heat of solution on Mo1 is 0.29 eV, counted from ferromagnetic fcc Ni (space group Fm-3m). By these energies the host lies above a mixture of other phases, and so can't grow in equilibrium. The conditions that those would set stand in for its growth, with a chemical potential, counted from the element at 0 K, of 0.00 eV for Mo. The heat would be 0.57 eV on Mo2, 1.68 eV on Se2, 2.06 eV on Se1 and 2.21 eV on Se3. At saturation the heat on Mo1 is 0.37 eV, with chemical potentials, counted from the elements at 0 K, of −0.07 eV for Ni and 0.00 eV for Mo, in equilibrium with elemental Mo and solid MoNi₃ from the Materials Project. The higher the heat at saturation, the less dissolves. The host lies 52 meV per atom above its competing phases of other formulas, and is taken as level with them for the chemical potentials, which is a convention: setting them by the host and some of those phases could move a heat by many times that much.", "With the Ni on Mo1, relaxing moves the nearest atoms: 4 Se by 0.05 to 0.20 Å inwards; 6 Mo by 0.03 Å inwards on average. The Ni ends 0.10 Å off the site, and as nearest neighbours has 4 Se at 2.37 to 2.44 Å and 6 Mo at 2.70 to 2.77 Å. By the cell's stress and the host's bulk modulus, each atom of Ni would shrink the crystal by 1.5 Å³, or 6% of a mean atom's volume. The Ni has next to no moment.", "On Mo2 the Ni would change the volume by −1.3 Å³, has next to no moment, and has 5 Se at 2.38 to 2.57 Å and 4 Mo at 2.73 to 2.78 Å. On Se2 it would change the volume by −1.7 Å³, ends 2.73 Å off the site, has a moment of 1.01 μB, and has 4 Se at 2.53 to 2.57 Å and 1 Mo at 2.88 Å. On Se1 it would change the volume by −3.6 Å³, has a moment of 1.03 μB, and has 3 Mo at 2.54 Å. On Se3 it would change the volume by −2.8 Å³, has a moment of 0.86 μB, and has 4 Mo at 2.52 to 2.61 Å.", "No site between the atoms was calculated. Each cell was relaxed again after the Ni had been pushed 0.3 Å off its place, so that no symmetry could hold it. That gained no more than 0.02 eV. A lower form may still have been missed. Zero-point motion and the entropy of vibrations are left out."]}, "run_times": {"this_property": ["Choice of a supercell: 2 s on 16 vCPUs (AMD EPYC).", "r²SCAN single point (40 atoms, 6×6×6 k-mesh): 4 s on one H100 GPU.", "r²SCAN single point, 11 runs: from 40 s (40 atoms, 6×6×6 k-mesh) to 23 min (80 atoms, 108 k-points, spin-polarised) on 16 vCPUs, summing to 68 min.", "r²SCAN single point (80 atoms, 108 k-points, spin-polarised): 27 min on 32 vCPUs (Intel Xeon).", "r²SCAN relaxation in a fixed cell, 22 runs (80 atoms, 18 k-points): from 95 s (5 steps) to 23 min (spin-polarised, 25 steps) on 16 vCPUs, summing to 2.4 h.", "Together these used 70 vCPU-hours and 4 s of an H100.", "Its runs, timed or not, include those on the perfect crystal, but not any shared ones behind its elements' energies and its competing phases."]}}